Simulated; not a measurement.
{"formula": "KZnBP2O8", "space_group": "C2/c", "property": "spin–orbit splittings at the band edges", "method": {"name": "r²SCAN with spin–orbit coupling", "program": "dft", "known_error": "In our tests on 11 semiconductors with no atom heavier than tellurium, r²SCAN's split-off energies were typically 5% under the measured ones (in Carrier and Wei, arXiv:cond-mat/0403409), while its gaps are usually too narrow, and its spin splittings have had only one test against measurement (Sakano et al., arXiv:1205.3005)."}, "notes": ["The bands, and so the gap, were made self-consistent with spin–orbit coupling, with no atom moved.", "The crystal has an inversion, which with time reversal keeps every level twofold, so no band's spins are split.", "Coordinates of k are in the reciprocal axes of the conventional cell.", "The remaining notes are on the crystal's structure and ground state.", "The gap in r²SCAN is typically 20 to 30% too narrow, by our tests."], "structure": {"cell": {"a": 12.571, "b": 12.775, "c": 8.442, "beta": 91.24}, "sites": [["K", "4e", 0, 0.0332, 0.25], ["K", "4e", 0, 0.4035, 0.25], ["Zn", "8f", 0.1251, 0.1885, 0.5627], ["B", "8f", 0.1841, 0.3903, 0.9256], ["P", "8f", 0.1298, 0.1802, 0.9394], ["P", "8f", 0.1913, 0.418, 0.5918], ["O", "8f", 0.0194, 0.135, 0.9631], ["O", "8f", 0.1246, 0.2987, 0.9819], ["O", "8f", 0.1356, 0.332, 0.4957], ["O", "8f", 0.1483, 0.4752, 0.0294], ["O", "8f", 0.1501, 0.4171, 0.7637], ["O", "8f", 0.1737, 0.1618, 0.7766], ["O", "8f", 0.1886, 0.0902, 0.4151], ["O", "8f", 0.2015, 0.1257, 0.0677]], "relaxed_in": "r²SCAN", "starting_structure": "a measured one from the Crystallography Open Database"}, "values": {"r²SCAN_gap_without_the_coupling_eV": 5.56, "r²SCAN_gap_with_the_coupling_eV": 5.56, "valence_top_at": "zone-boundary point k = (0, 1, 0)", "conduction_bottom_at": "Γ", "valence_spin_splitting_meV": 0, "valence_spin_splitting_coefficient_α_eV_Å": 0, "conduction_spin_splitting_meV": 0, "conduction_spin_splitting_coefficient_α_eV_Å": 0}, "ground_state": {"method": "r²SCAN", "program": "dft", "energy_above_hull_meV_per_atom": 0, "magnetic_order": "none"}, "notes_on_the_results": {"notes": ["Without the coupling, neither edge is a threefold level that lies clear of the other bands, so no split-off energy is given."]}, "run_times": {"this_property": ["r²SCAN+SOC single point with band energies (52 atoms, 16 k-points, with a search for the band edges over many further k-points): 51 s on 16 vCPUs (AMD EPYC)."]}}